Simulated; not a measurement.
{"formula": "GaPO4", "space_group": "R-3", "property": "phonon spectrum", "method": {"name": "harmonic phonons by finite displacements in r²SCAN", "program": "Our DFT code for the forces and phonopy 4.13 for the dynamical matrices, with our own scripts for the force constants, their interpolation and the sums", "known_error": "In our tests of r²SCAN, 11 of 136 crystals with a measured structure had an imaginary mode, and in 7 crystals whose lowest mode was at 20i to 73i cm⁻¹, VASP's lay within 9 cm⁻¹ of it. Those tests had phonopy's usual interpolation, and not this one, which hasn't been tested against measurement. It's least sure for the softest sound waves, which it can make too stiff or too soft, above all in layers, chains or molecules."}, "notes": ["The force constants are from frozen waves at 4 distinct wavevectors, on a superlattice that is at least 18 Å across.", "The LO–TO splitting is from Born charges and ε∞ found by perturbation theory in our DFT code with r²SCAN.", "The optical frequencies at Γ are without the shift of the longitudinal modes.", "The zone's boundary is listed only where a wave doubles the cell.", "A negative frequency is an imaginary one.", "Wavevectors q are in the reciprocal axes of the conventional cell.", "The remaining notes are on the crystal's structure and ground state.", "The gap in r²SCAN is typically 20 to 30% too narrow, by our tests."], "caution": "Some of these results are doubtful; see the notes after them.", "values": {"has_imaginary_modes": true, "most_imaginary_frequency_cm-1": -31, "most_imaginary_at": "q = (0, 1/2, 1)", "highest_frequency_cm-1": 1275, "optical_frequencies_at_gamma_cm-1": [-28, -16, -16, 65, 65, 67, 78, 78, 87, 91, 91, 95, 99, 112, 112, 115, 118, 118, 136, 136, 140, 170, 173, 173, 179, 179, 182, 182, 210, 210, 239, 239, 241, 249, 272, 276, 276, 279, 279, 299, 313, 313, 313, 319, 319, 379, 391, 393, 393, 394, 394, 414, 414, 415, 425, 428, 428, 496, 496, 501, 501, 502, 510, 575, 575, 578, 578, 580, 587, 626, 626, 628, 629, 629, 640, 655, 666, 666, 668, 668, 687, 1045, 1047, 1047, 1047, 1047, 1047, 1049, 1059, 1064, 1064, 1068, 1068, 1087, 1103, 1103, 1121, 1128, 1128, 1168, 1226, 1226, 1235, 1240, 1240], "highest_longitudinal_frequency_at_gamma_cm-1": 1252, "frequencies_at_zone_boundary_cm-1": {"q = (0, 1/2, 1)": [-31, -15, 20, 23, 44, 44, 52, 57, 62, 66, 76, 78, 92, 103, 106, 106, 110, 121, 127, 133, 133, 139, 143, 146, 147, 160, 161, 163, 175, 182, 190, 205, 222, 226, 241, 261, 265, 266, 269, 275, 277, 278, 299, 308, 313, 315, 318, 322, 384, 387, 389, 394, 395, 398, 406, 417, 427, 428, 434, 434, 494, 496, 498, 504, 505, 512, 571, 571, 581, 581, 585, 587, 620, 625, 625, 632, 635, 643, 658, 662, 663, 672, 674, 685, 1045, 1045, 1045, 1046, 1049, 1049, 1054, 1057, 1061, 1065, 1072, 1074, 1094, 1111, 1125, 1130, 1136, 1140, 1201, 1212, 1213, 1222, 1246, 1264], "q = (1/2, 0, 1/2)": [-30, -16, 6, 27, 35, 50, 51, 61, 61, 68, 76, 86, 95, 98, 100, 103, 115, 116, 118, 127, 130, 133, 138, 147, 148, 159, 172, 176, 179, 183, 190, 198, 223, 226, 243, 255, 260, 272, 274, 275, 278, 280, 299, 310, 313, 315, 317, 321, 384, 388, 390, 393, 397, 399, 410, 416, 419, 428, 432, 435, 495, 496, 499, 502, 504, 513, 571, 575, 577, 580, 585, 587, 621, 627, 627, 629, 634, 641, 658, 661, 666, 668, 675, 686, 1045, 1045, 1046, 1046, 1048, 1049, 1053, 1060, 1063, 1064, 1072, 1074, 1092, 1104, 1117, 1127, 1143, 1144, 1199, 1205, 1225, 1236, 1246, 1251], "q = (0, 0, 3/2)": [-29, -9, -9, 28, 28, 46, 64, 64, 66, 66, 68, 89, 89, 93, 112, 112, 117, 127, 127, 130, 130, 137, 137, 158, 158, 158, 158, 158, 163, 173, 204, 204, 229, 232, 232, 250, 268, 268, 269, 269, 275, 280, 298, 305, 315, 315, 320, 320, 386, 386, 387, 391, 391, 398, 405, 428, 428, 430, 430, 434, 495, 495, 504, 505, 505, 507, 566, 578, 578, 583, 583, 587, 621, 621, 625, 634, 634, 645, 658, 658, 668, 672, 672, 684, 1045, 1045, 1045, 1047, 1048, 1048, 1055, 1055, 1061, 1065, 1065, 1081, 1098, 1125, 1129, 1129, 1131, 1131, 1206, 1216, 1216, 1222, 1222, 1275]}, "dispersion_cm-1": {"(ζ, 0, 0)": {"ζ = 0": [-28, -16, -16, 0, 0, 0, 65, 65, 67, 78, 78, 87, 91, 91, 95, 99, 112, 112, 115, 118, 119, "…", 1174, 1226, 1226, 1235, 1240, 1249], "ζ = 3/4*": [-30, 3, 16, 31, 36, 47, 53, 57, 60, 70, 76, 87, 89, 93, 103, "…", 1206, 1218, 1227, 1238, 1268], "ζ = 3/2": [-31, -15, 20, 23, 44, 44, 52, 57, 62, 67, 76, 78, 92, 103, 106, "…", 1212, 1213, 1222, 1246, 1264]}, "(ζ, ζ, 0)": {"ζ = 0": [-28, -16, -16, 0, 0, 0, 65, 65, 67, 78, 78, 87, 91, 91, 95, 99, 112, 112, 115, 118, 119, "…", 1174, 1226, 1226, 1235, 1240, 1249], "ζ = 1/3*": [-31, -17, 19, 32, 37, 41, 47, 56, 64, 70, 77, 85, 92, 101, 102, "…", 1215, 1217, 1226, 1245, 1261], "ζ = 5/12*": [-31, -16, 20, 26, 42, 44, 51, 54, 64, 68, 74, 81, 92, 103, 105, "…", 1213, 1215, 1223, 1246, 1263], "ζ = 1/2": [-31, -15, 20, 23, 44, 44, 52, 57, 62, 67, 76, 78, 92, 103, 106, "…", 1212, 1213, 1222, 1246, 1264]}, "(0, 0, ζ)": {"ζ = 0": [-26, -16, -16, 0, 0, 0, 65, 65, 67, 78, 78, 87, 91, 91, 95, 99, 112, 112, 115, 118, 118, 136, 136, 141, "…", 1168, 1176, 1226, 1226, 1240, 1240, 1252], "ζ = 3/4*": [-28, -14, -14, 38, 38, 58, 58, 59, 66, 72, 72, 81, 86, 86, 102, 102, 109, 120, 120, 125, 137, 140, 140, "…", 1140, 1196, 1212, 1212, 1237, 1237, 1266], "ζ = 11/8*": [-29, -8, -8, 28, 28, 46, 63, 63, 67, 67, 67, 89, 89, 93, 112, 112, 118, 124, 124, 133, 133, 134, 140, "…", 1133, 1133, 1206, 1215, 1215, 1224, 1224, 1274], "ζ = 3/2": [-29, -9, -9, 28, 28, 46, 64, 64, 66, 66, 68, 89, 89, 93, 112, 112, 117, 127, 127, 130, 130, 137, 137, 158, 158, "…", 1131, 1131, 1206, 1216, 1216, 1222, 1222, 1275]}}, "density_of_states": {"bin_width_cm-1": 100, "percent_of_modes": [11, 15, 11, 10, 8, 9, 11, 0, 0, 0, 12, 5, 5], "percent_imaginary": 1.9}, "mean_frequency_cm-1": null, "zero_point_energy_meV_per_atom": null, "vibrational_entropy_J_per_K_mol_atoms": null, "isochoric_heat_capacity_J_per_K_mol_atoms": null}, "structure": {"cell": {"a": 13.738, "c": 15.501}, "sites": [["Ga", "18f", 0.0057, 0.2286, 0.405], ["P", "18f", 0.0044, 0.2286, 0.6032], ["O", "18f", 0.0049, 0.2779, 0.514], ["O", "18f", 0.0156, 0.6307, 0.9975], ["O", "18f", 0.0713, 0.9001, 0.3987], ["O", "18f", 0.0768, 0.5331, 0.296]], "relaxed_in": "r²SCAN", "starting_structure": "a calculated one from the Materials Cloud three-dimensional crystals database, as copied in the data set Massive Atomic Diversity"}, "ground_state": {"method": "r²SCAN", "program": "our DFT code", "energy_above_hull_meV_per_atom": 41, "magnetic_order": "none"}, "notes_on_the_results": {"notes": ["For the interpolation, each force constant, apart from the dipoles' part, which is summed by Ewald's method, is shared among its pair's periodic images, with weights that fall as the seventh power of their distance, and the shares are then adjusted to meet Born and Huang's conditions of rotational invariance and zero stress. That leaves the modes at the superlattice's own wavevectors as they were calculated.", "There are imaginary modes at 4 of the 4 wavevectors that were calculated. The lowest calculated mode is 31i cm⁻¹ at q = (0, 1/2, 1). It has 92% of its kinetic energy on O. O moves furthest. So the crystal would distort at 0 K, unless zero-point motion prevents it. Heat can make such a structure stable, which harmonic phonons can't show.", "The sums over the modes don't count as values, since they need every mode to be real. With every imaginary mode, which is 1.9% of all, taken as a real one of the same size, the sums over the zone give a mean frequency of 498 cm⁻¹, a zero-point energy of 92.6 meV per atom, and at 298 K an entropy of 19.7 and a heat capacity of 16.1 J/(K·mol of atoms). The lowest gap in the spectrum runs from 281 to 298 cm⁻¹.", "The dispersion's lines are in the reciprocal axes of the conventional cell, and run from Γ up to the wave that doubles the primitive cell. A point with * is interpolated, which is least sure for the lowest branches, and can make a real mode imaginary, or an imaginary one real. At ζ = 0 the longitudinal modes have their shift for that direction. Only the lowest and the highest modes are listed, and … stands for the rest.", "The remaining notes are on the crystal's structure and ground state.", "The crystal lies 41 meV per atom above another structure of this formula, a measured one (COD 1518035) in space group P3_121."]}, "run_times": {"this_property": ["Our DFT code, r²SCAN single point (36 atoms, 16 k-points): 32 s on 4 vCPUs (AMD EPYC).", "Our DFT code, r²SCAN single point, 162 runs: from 19 s (36 atoms, 16 k-points) to 65 s (72 atoms, 2×2×2 k-mesh) on 16 vCPUs (AMD EPYC), summing to 1.8 h.", "Our DFT code, r²SCAN DFPT permittivity and Born charges with their ground state (36 atoms, 3×3×3 k-mesh, further k-points of its own for the field's response): 29 s on 16 vCPUs (AMD EPYC).", "phonopy, phonon spectrum and thermal properties from given force constants (36 atoms): 7 s on 4 vCPUs (AMD EPYC).", "phonopy, phonon spectrum and thermal properties from given force constants (36 atoms): 76 s on 1 vCPU (Intel Xeon).", "phonopy, phonon density of states from given force constants (36 atoms): 9 s on 1 vCPU (Intel Xeon).", "phonopy, phonon dispersion from given force constants (36 atoms): 2 s on 1 vCPU (Intel Xeon).", "Together these used 29 vCPU-hours."]}}